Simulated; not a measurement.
{"formula": "PrYb3S6", "space_group": "P2_1/m", "property": "magnetic ground state among collinear orders", "method": {"name": "r²SCAN+rVV10", "program": "our DFT code", "known_error": "On compounds of Ce, Yb and the actinides in our tests, it told rightly whether a magnet has a net moment or is an antiferromagnet in 29 of 41, and gave moments to 30 of 43 that have no magnetic order."}, "notes": ["The moments are spins alone, and a site's is that within a sphere whose radius is about 0.4 of its atom's shortest bond.", "A label such as Yb1 counts that element's sites, in the structure's order.", "One compound that might be among its lowest competing phases, Pr₄Yb₁₁S₂₂ (structure by analogy, space group C2/m, with 37 atoms in its primitive cell), went uncalculated, so the energy above the hull may be too low.", "Pr is calculated as trivalent, with its 4f electrons held in the core, so their moment and levels are left out. Its PAW file is pslibrary's, regenerated with an added f projector that was set by agreement with VASP.", "r²SCAN binds trivalent Yb too weakly, by about 0.6 eV for each Yb atom beyond its usual error, and divalent YbCl₂ by 0.4, in our tests against measurement. It also puts Yb's filled 4f levels too high, which narrows the gap of a compound of divalent Yb or closes it.", "r²SCAN+rVV10 can give a metal moments that are too large, or that the real one lacks, and can choose the wrong order."], "caution": "Some of these results are doubtful; see the notes after them.", "values": {"magnetic_order_without_the_4f_moments_of_Pr": "antiferromagnetic", "kind_of_order_is_decided_in_this_method": true, "net_moment_without_the_4f_moments_of_Pr_μB_per_formula_unit": 0.0, "site_moments_without_the_4f_moments_of_Pr_μB": {"Yb1": [0.74, -0.74], "Yb2": [0.72, -0.72], "Yb3": [0.73, -0.73]}, "list_of_orders": [{"order": "the ground state's order (spins opposed in 3/4 of the Yb3–Yb3 pairs at 3.96 Å, half of the Yb1–Yb2 pairs at 4.09 Å, all of the Yb2–Yb3 pairs at 4.81 Å, all of the Yb1–Yb2 pairs at 5.16 Å and all of the Yb1–Yb3 pairs at 6.09 Å)", "energy_meV_per_magnetic_atom": -19.4}, {"order": "spins opposed in 3/4 of the Yb3–Yb3 pairs at 3.96 Å, half of the Yb1–Yb2 pairs at 4.09 Å, none of the Yb2–Yb3 pairs at 4.81 Å, all of the Yb1–Yb2 pairs at 5.16 Å and none of the Yb1–Yb3 pairs at 6.09 Å", "energy_meV_per_magnetic_atom": -18.7}, {"order": "spins opposed in 3/4 of the Yb3–Yb3 pairs at 3.96 Å, half of the Yb1–Yb2 pairs at 4.09 Å, all of the Yb2–Yb3 pairs at 4.81 Å, none of the Yb1–Yb2 pairs at 5.16 Å and none of the Yb1–Yb3 pairs at 6.09 Å", "energy_meV_per_magnetic_atom": -17.4}, {"order": "spins opposed in none of the Yb3–Yb3 pairs at 3.96 Å, all of the Yb1–Yb2 pairs at 4.09 Å, all of the Yb2–Yb3 pairs at 4.81 Å, all of the Yb1–Yb2 pairs at 5.16 Å and none of the Yb1–Yb3 pairs at 6.09 Å", "energy_meV_per_magnetic_atom": 0}]}, "structure": {"cell": {"a": 11.224, "b": 3.963, "c": 10.846, "beta": 108.56}, "sites": [["Pr", "2e", 0.1992, 0.25, 0.0534], ["Yb", "2e", 0.0009, 0.25, 0.6845], ["Yb", "2e", 0.334, 0.25, 0.4472], ["Yb", "2e", 0.5861, 0.25, 0.1618], ["S", "2e", 0.1081, 0.25, 0.4757], ["S", "2e", 0.2528, 0.25, 0.8016], ["S", "2e", 0.5531, 0.25, 0.3922], ["S", "2e", 0.5937, 0.25, 0.9175], ["S", "2e", 0.7693, 0.25, 0.7303], ["S", "2e", 0.9612, 0.25, 0.1177]], "relaxed_in": "r²SCAN+rVV10", "starting_structure": "a calculated one from the Materials Project"}, "ground_state": {"method": "r²SCAN+rVV10", "program": "our DFT code", "energy_above_hull_meV_per_atom": 52}, "notes_on_the_results": {"notes": ["By their coarse meshes of k-points, the list's energies can be several meV off.", "The crystal's relaxation moved far from the starting structure.", "Spins are opposed in 3/4 of the Yb3–Yb3 pairs at 3.96 Å and in all of the Yb1–Yb1 pairs at 3.96 Å.", "This is the lowest state found from 50 collinear starts. The list's distances and energies, per Yb, are from rougher runs with fewer k-points, on the structure relaxed from parallel spins. With the two compared states relaxed and with the full k-points, this state lies 7.5 meV per Yb below the state that parallel spins led to. Some spins of a parallel start turned over by themselves, so there is no relaxed parallel state to compare with. One of the rougher runs did end with its spins parallel, at +5.0 on the list's scale. The list leaves out further states, from −16.9 up.", "A further run with spin–orbit coupling didn't finish.", "With an open 4f shell on Yb, the crystal may really have a gap: in our tests r²SCAN left none in NaYbS₂, to which HSE06 gave 2.2 eV."]}}